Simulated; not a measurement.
{"formula": "Fr2PbBr2Cl2", "space_group": "I4/mmm", "property": "spin–orbit splittings at the band edges", "method": {"name": "r²SCAN with spin–orbit coupling", "program": "dft", "known_error": "In our tests on 11 semiconductors with no atom heavier than tellurium, r²SCAN's split-off energies were typically 5% under the measured ones (in Carrier and Wei, arXiv:cond-mat/0403409), while its gaps are usually too narrow, and its spin splittings have had only one test against measurement (Sakano et al., arXiv:1205.3005)."}, "notes": ["The bands, and so the gap, were made self-consistent with spin–orbit coupling, with no atom moved.", "The crystal has an inversion, which with time reversal keeps every level twofold, so no band's spins are split.", "Coordinates of k are in the reciprocal axes of the conventional cell.", "The remaining notes are on the crystal's structure and ground state.", "Nearly all the compounds of Fr from which the hull is built are copies of like elements' compounds, so a missing competing phase is likelier than usual.", "Without spin–orbit coupling, the gap in r²SCAN+rVV10 of a halide of Tl or Pb is typically about 10% too narrow.", "With spin–orbit coupling a gap in r²SCAN+rVV10 is usually too narrow, so it needn't be nearer the real one than the gap without."], "structure": {"cell": {"a": 5.619, "c": 18.225}, "sites": [["Fr", "4e", 0, 0, 0.3634], ["Pb", "2a", 0, 0, 0], ["Br", "4e", 0, 0, 0.1646], ["Cl", "4c", 0, 0.5, 0]], "relaxed_in": "r²SCAN+rVV10", "starting_structure": "a guess, made by putting other elements into another crystal's structure, with its cell estimated from like compounds, by learned potentials and a fit to DFT's volumes"}, "values": {"r²SCAN_gap_without_the_coupling_eV": 2.89, "r²SCAN_gap_with_the_coupling_eV": 1.97, "valence_top_at": "zone-boundary point k = (0.5, 0.5, 0)", "conduction_bottom_at": "zone-boundary point k = (0.5, 0.5, 0)", "valence_spin_splitting_meV": 0, "valence_spin_splitting_coefficient_α_eV_Å": 0, "conduction_spin_splitting_meV": 0, "conduction_spin_splitting_coefficient_α_eV_Å": 0}, "ground_state": {"method": "r²SCAN+rVV10", "program": "dft", "energy_above_hull_meV_per_atom": 1, "magnetic_order": "none"}, "notes_on_the_results": {"notes": ["Without the coupling, the conduction edge at the zone-boundary point k = (0.5, 0.5, 0) has three levels within 959 meV. With it, the second pair of levels there lies 1.40 eV higher than the first, and the third 2.01 eV higher. The closest fit to one threefold level has a split-off energy of 1.57 eV. That doesn't count as a value, since levels so far apart may be unrelated, and fit by chance.", "Without the coupling, the valence edge isn't a threefold level that lies clear of the other bands, so it gets no split-off energy."]}, "run_times": {"this_property": ["r²SCAN single point, 2 runs (7 atoms): 12 s (32 k-points) and 17 s (147 k-points) on 4 vCPUs (Intel Xeon).", "r²SCAN single point with band energies, 2 runs (7 atoms, 32 k-points): 8 s (bands at 16 k-points) and 23 s (bands at 51 k-points) on 4 vCPUs (Intel Xeon).", "r²SCAN+SOC single point with band energies (7 atoms, 32 k-points, with a search for the band edges over many further k-points): 36 s on 16 vCPUs (Intel Xeon).", "Together these used 14 vCPU-minutes."]}}